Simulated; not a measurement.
{"formula": "Ce6CoBr10", "space_group": "P-1", "property": "a calculation that gave no result", "of": {"calculation": "a fit to the energies of spin orders", "settings": {"transition": "Curie"}}, "method": {"name": "a fit to the energies of spin orders, for the crystal as relaxed in r²SCAN+rVV10", "program": "The DFT code for the ground state"}, "notes": ["The remaining notes are on the crystal's structure and ground state.", "r²SCAN leaves the 4f electron of trivalent Ce at the Fermi level, which can make an insulator a metal. A partly filled 4f shell has several states in r²SCAN, and a calculation can end in one that is up to 0.1 eV per atom above the lowest.", "Beside the open 4f shell of trivalent Ce, Eu or Yb, the gap in r²SCAN+rVV10 usually opens at the 4f levels, and was 4 to 8 times too narrow in our tests on five oxides.", "r²SCAN+rVV10 can choose the wrong magnetic order, or give one to a crystal that really has none."], "caution": "Some of these results are doubtful; see the notes after them.", "structure": {"cell": {"a": 7.644, "b": 9.095, "c": 9.572, "alpha": 111.99, "beta": 107.72, "gamma": 97.26}, "sites": [["Ce", "2i", 0.0149, 0.8823, 0.679], ["Ce", "2i", 0.117, 0.77, 0.0398], ["Ce", "2i", 0.3865, 0.2116, 0.1578], ["Co", "1a", 0, 0, 0], ["Br", "2i", 0.1006, 0.8324, 0.3689], ["Br", "2i", 0.1785, 0.6147, 0.7222], ["Br", "2i", 0.2635, 0.4711, 0.0722], ["Br", "2i", 0.3932, 0.2897, 0.486], ["Br", "2i", 0.4464, 0.0772, 0.8264]], "relaxed_in": "r²SCAN+rVV10", "starting_structure": "a guess, made by putting other elements into another crystal's structure, and relaxing or resizing it with learned potentials"}, "ground_state": {"method": "r²SCAN+rVV10", "program": "dft", "energy_above_hull_meV_per_atom": 14, "magnetic_order": "ferrimagnetic", "kind_of_order_is_decided_in_this_method": false}, "notes_on_the_results": {"notes": ["Those differ slightly, which adds to the error of any difference between the runs, and can by itself fail a check.", "The calculation in r²SCAN+rVV10 gave no ordering temperature. The couplings were to be fitted to the energies of collinear orders. 14 runs were made, in cells of up to 17 atoms, of which 11 are left out, for moments that changed their sizes or directions. The k-meshes have 36 points. That leaves too few to fix the couplings, so there are no values. Spins that turn over or change size with their order don't follow a Heisenberg model.", "The remaining notes are on the crystal's structure and ground state.", "The magnetic order is undecided, since the lowest states are too close to rank with confidence."]}, "run_times": {"this_calculation": ["r²SCAN+rVV10 single point, 9 runs (17 atoms, 36 k-points, spin-polarised): 27 s to 4.6 min each on 16 vCPUs (Intel Xeon), summing to 17 min.", "r²SCAN+rVV10 single point, 5 runs (17 atoms, 36 k-points, spin-polarised): 15 to 43 min each on 16 vCPUs (Intel Xeon), summing to 1.9 h.", "Together these used 35 vCPU-hours."]}}